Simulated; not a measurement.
{"series": "Single H atoms in oxygen vacancies in amorphous InGaZnO₄ of low density (5.53 g/cm³)", "what_changes": "the site, named by the metals about the O that was taken out", "about": "These values are gathered from the members' own records, and the series may have further members that aren't given here. A pair of members is compared in the methods that have both. The methods disagree on it if two put it in opposite orders, each by more than any stated margin, and it's otherwise too close to tell if one is within that margin. Signs are counted likewise. A percentage is null where the mean size is within the margin. Agreement between methods doesn't show that they're right.", "quantities": [{"quantity": "the level (+1/−1) from the conduction edge, in eV"}, {"quantity": "the level (+1/−1) from the conduction edge once each charge has made the most downhill of its lowest few hops, if any, in eV"}, {"quantity": "the formation energy at charge +1, in eV"}, {"quantity": "the formation energy at charge −1, in eV"}, {"quantity": "the energy of filling the same site's vacancy from H₂, from charge 0 to +1, for each H and with electrons at the conduction edge, in eV", "methods_and_checks": ["Plane-wave PAW DFT, in periodic amorphous cells of about 72 metal atoms that a learned potential quenched and r²SCAN relaxed. r²SCAN found the structures, and the hybrids are single points there. DD-PBE0 has 1/ε∞ of exact exchange, and HISS is a double range-separated hybrid. \"HSE06, relaxed\" is no single point, but has each structure converged again in HSE06. At each charge DFT relaxed starting structures about the site, and for a full shell that stayed there a learned potential proposed more. The lowest form at the site was taken, which needn't be the lowest in the cell. Where hops were searched, it then settled, step by step, into any lower minimum that it reaches with its electrons kept, either over less than 0.2 eV or, if that minimum is no hop away, by a way no higher than its lowest hop. Values are for the settled form unless they say otherwise. Only forms with the H on metal were searched, and a hydroxyl beside trapped electrons may lie lower. Further electrons count as the defect's if a metal within 4.2 Å of the H has a good share of them, so their trap may be a new bond beside it. Some starts at −1 moved metals or an O by 1 to 3 Å to make room for one, and how fast such a form arises is unknown. The learned potential followed up only the first round of those starts, and only where that gave a new or lower form. A formation energy has the Fermi level at the conduction edge, counts O from ½O₂ and H from ½H₂ at rest, and has Kumagai and Oba's correction for a charge's images. A level (q/q′) is the Fermi level at which those charges tie. Levels are counted from the same method's conduction edge in the perfect cell, with its atoms at rest, so a negative one is in the gap and a positive one in the band. A site that has no such form, as one that traps nothing, has no value. From each method's conduction edge, 29 levels lay on average 0.57 eV higher in r²SCAN than in the RPA with G₀W₀'s edge, and 0.40 higher in HSE06 (19 and 14% of G₀W₀'s gap). DD-PBE0's and HISS's differed from the RPA's by 2 and 5% of it (root mean squares), though their gaps are 17% wider. In a larger sample r²SCAN's offset from the RPA was about 60% greater in Ga₂O₃ than in In-rich films, and HSE06's 35% (from seven and eight levels), so both probably understate a fall in levels with Ga. Shallow forms may ionise in a larger cell, and are commonest in films with little Ga. We found no measured thermodynamic level or formation energy of this defect in an amorphous film, so those and their trends with composition are unchecked. In crystalline ZnO, r²SCAN makes H on an O site a shallow donor, as is observed. Five of hydrogen's harmonic wavenumbers in crystalline ZnO and In₂O₃ were 5.3% from measured ones in r²SCAN (root mean square, with the stretches' anharmonicity taken out), which just misses our bar of 5%. This defect's two were 8% low and 5% high. HSE06's gap of amorphous InGaZnO₄ is 21% under measured ones, and DD-PBE0's and HISS's are 8 to 9% over."], "members": [{"member": "cell 1, site 110 (GaZn2)", "r²SCAN": -0.63, "HSE06": -0.33, "DD-PBE0": 0.09, "HISS": -0.11, "HSE06, relaxed": -0.28}, {"member": "cell 1, site 111 (InGa2)", "r²SCAN": -0.81, "HSE06": -0.53, "DD-PBE0": -0.13, "HISS": -0.39, "HSE06, relaxed": -0.47}, {"member": "cell 1, site 145 (In3Ga)", "r²SCAN": 0.5, "HSE06": 0.8, "DD-PBE0": 1.25, "HISS": 1.09, "HSE06, relaxed": 0.81}, {"member": "cell 2, site 116 (In2GaZn)", "r²SCAN": -0.81, "HSE06": -0.6, "DD-PBE0": -0.2, "HISS": -0.42, "HSE06, relaxed": -0.57}, {"member": "cell 2, site 166 (In3Ga)", "r²SCAN": -0.48, "HSE06": -0.21, "DD-PBE0": 0.2, "HISS": -0.04, "HSE06, relaxed": -0.18}, {"member": "cell 2, site 81 (In2Ga)", "r²SCAN": -0.07, "HSE06": 0.21, "DD-PBE0": 0.63, "HISS": 0.49, "HSE06, relaxed": 0.24}, {"member": "cell 3, site 116 (GaZn2)", "note": "The bare vacancy is shallow in r²SCAN.", "r²SCAN": -1.02, "DD-PBE0": -0.48, "HISS": -0.75, "HSE06, relaxed": -0.82}, {"member": "cell 3, site 84 (In3Ga)", "r²SCAN": -0.32, "HSE06": -0.09, "DD-PBE0": 0.33, "HISS": 0.17, "HSE06, relaxed": -0.07}, {"member": "cell 4, site 114 (InGa2Zn)", "r²SCAN": -0.99, "HSE06": -0.81, "DD-PBE0": -0.43, "HISS": -0.64, "HSE06, relaxed": -0.77}, {"member": "cell 4, site 130 (In2GaZn)", "r²SCAN": -0.53, "HSE06": -0.26, "DD-PBE0": 0.15, "HISS": -0.09, "HSE06, relaxed": -0.22}, {"member": "cell 4, site 86 (InGaZn)", "r²SCAN": -0.18, "HSE06": 0.13, "DD-PBE0": 0.55, "HISS": 0.33, "HSE06, relaxed": 0.16}, {"member": "cell 5, site 166 (GaZn3)", "r²SCAN": -0.98, "HSE06": -0.81, "DD-PBE0": -0.43, "HSE06, relaxed": -0.76}, {"member": "cell 5, site 99 (In2Ga)", "HSE06": -0.06, "DD-PBE0": 0.36, "HISS": 0.15, "HSE06, relaxed": -0.03}, {"member": "cell 6, site 106 (In2Ga)", "r²SCAN": 0.04, "HSE06": 0.29, "DD-PBE0": 0.7, "HISS": 0.46, "HSE06, relaxed": 0.32}, {"member": "cell 6, site 156 (In3Zn)", "r²SCAN": -0.59, "HSE06": -0.21, "DD-PBE0": 0.25, "HISS": 0.1, "HSE06, relaxed": -0.18}, {"member": "cell 6, site 164 (InGaZn2)", "r²SCAN": -0.52, "HSE06": -0.33, "DD-PBE0": 0.08, "HISS": -0.18, "HSE06, relaxed": -0.29}, {"member": "cell 7, site 136 (InGaZn)", "note": "The bare vacancy is shallow in r²SCAN.", "r²SCAN": -0.53, "HSE06": -0.42, "DD-PBE0": -0.09, "HISS": -0.47, "HSE06, relaxed": -0.37}, {"member": "cell 7, site 147 (GaZn2)", "HSE06": -0.44, "DD-PBE0": -0.02, "HISS": -0.22, "HSE06, relaxed": -0.39}, {"member": "cell 7, site 152 (InGaZn2)", "r²SCAN": -0.48, "HSE06": -0.21, "DD-PBE0": 0.17, "HISS": -0.12, "HSE06, relaxed": -0.17}, {"member": "cell 8, site 127 (In4)", "r²SCAN": -0.13, "HSE06": 0.11, "DD-PBE0": 0.51, "HISS": 0.25, "HSE06, relaxed": 0.14}, {"member": "cell 8, site 85 (In2Zn)", "r²SCAN": -0.44, "HSE06": -0.11, "DD-PBE0": 0.3, "HISS": 0.1, "HSE06, relaxed": -0.07}, {"member": "cell 8, site 88 (InGa2)", "r²SCAN": 0.04, "HSE06": 0.3, "DD-PBE0": 0.72, "HISS": 0.47, "HSE06, relaxed": 0.34}]}, {"quantity": "the energy of filling the same site's vacancy from H₂, from charge +2 to +1, for each H and with electrons at the conduction edge, in eV", "methods_and_checks": ["Plane-wave PAW DFT, in periodic amorphous cells of about 72 metal atoms that a learned potential quenched and r²SCAN relaxed. r²SCAN found the structures, and the hybrids are single points there. DD-PBE0 has 1/ε∞ of exact exchange, and HISS is a double range-separated hybrid. \"HSE06, relaxed\" is no single point, but has each structure converged again in HSE06. At each charge DFT relaxed starting structures about the site, and for a full shell that stayed there a learned potential proposed more. The lowest form at the site was taken, which needn't be the lowest in the cell. Where hops were searched, it then settled, step by step, into any lower minimum that it reaches with its electrons kept, either over less than 0.2 eV or, if that minimum is no hop away, by a way no higher than its lowest hop. Values are for the settled form unless they say otherwise. Only forms with the H on metal were searched, and a hydroxyl beside trapped electrons may lie lower. Further electrons count as the defect's if a metal within 4.2 Å of the H has a good share of them, so their trap may be a new bond beside it. Some starts at −1 moved metals or an O by 1 to 3 Å to make room for one, and how fast such a form arises is unknown. The learned potential followed up only the first round of those starts, and only where that gave a new or lower form. A formation energy has the Fermi level at the conduction edge, counts O from ½O₂ and H from ½H₂ at rest, and has Kumagai and Oba's correction for a charge's images. A level (q/q′) is the Fermi level at which those charges tie. Levels are counted from the same method's conduction edge in the perfect cell, with its atoms at rest, so a negative one is in the gap and a positive one in the band. A site that has no such form, as one that traps nothing, has no value. From each method's conduction edge, 29 levels lay on average 0.57 eV higher in r²SCAN than in the RPA with G₀W₀'s edge, and 0.40 higher in HSE06 (19 and 14% of G₀W₀'s gap). DD-PBE0's and HISS's differed from the RPA's by 2 and 5% of it (root mean squares), though their gaps are 17% wider. In a larger sample r²SCAN's offset from the RPA was about 60% greater in Ga₂O₃ than in In-rich films, and HSE06's 35% (from seven and eight levels), so both probably understate a fall in levels with Ga. Shallow forms may ionise in a larger cell, and are commonest in films with little Ga. We found no measured thermodynamic level or formation energy of this defect in an amorphous film, so those and their trends with composition are unchecked. In crystalline ZnO, r²SCAN makes H on an O site a shallow donor, as is observed. Five of hydrogen's harmonic wavenumbers in crystalline ZnO and In₂O₃ were 5.3% from measured ones in r²SCAN (root mean square, with the stretches' anharmonicity taken out), which just misses our bar of 5%. This defect's two were 8% low and 5% high. HSE06's gap of amorphous InGaZnO₄ is 21% under measured ones, and DD-PBE0's and HISS's are 8 to 9% over."], "members": [{"member": "cell 1, site 110 (GaZn2)", "r²SCAN": 0.14, "HSE06": 0.05, "DD-PBE0": -0.43, "HISS": -0.33, "HSE06, relaxed": 0.03}, {"member": "cell 1, site 111 (InGa2)", "r²SCAN": -0.11, "HSE06": -0.24, "DD-PBE0": -0.7, "HISS": -0.59, "HSE06, relaxed": -0.24}, {"member": "cell 1, site 145 (In3Ga)", "r²SCAN": 0.43, "HSE06": 0.24, "DD-PBE0": -0.26, "HISS": -0.25, "HSE06, relaxed": 0.22}, {"member": "cell 2, site 116 (In2GaZn)", "r²SCAN": -0.8, "HSE06": -1.0, "DD-PBE0": -1.49, "HISS": -1.44, "HSE06, relaxed": -1.03}, {"member": "cell 2, site 166 (In3Ga)", "r²SCAN": -0.08, "HSE06": -0.33, "DD-PBE0": -0.88, "HISS": -1.02, "HSE06, relaxed": -0.36}, {"member": "cell 2, site 81 (In2Ga)", "r²SCAN": -0.48, "HSE06": -0.7, "DD-PBE0": -1.21, "HISS": -1.22}, {"member": "cell 3, site 116 (GaZn2)", "r²SCAN": -0.18, "HSE06": -0.39, "DD-PBE0": -0.92, "HISS": -0.97, "HSE06, relaxed": -0.41}, {"member": "cell 3, site 84 (In3Ga)", "r²SCAN": -0.83, "HSE06": -1.03, "DD-PBE0": -1.52, "HISS": -1.49, "HSE06, relaxed": -1.1}, {"member": "cell 4, site 114 (InGa2Zn)", "r²SCAN": -0.02, "HSE06": -0.24, "DD-PBE0": -0.75, "HISS": -0.76, "HSE06, relaxed": -0.29}, {"member": "cell 4, site 130 (In2GaZn)", "r²SCAN": -0.22, "HSE06": -0.43, "DD-PBE0": -0.9, "HISS": -0.76, "HSE06, relaxed": -0.49}, {"member": "cell 4, site 86 (InGaZn)", "r²SCAN": -0.9, "HSE06": -1.07, "DD-PBE0": -1.59, "HISS": -1.56, "HSE06, relaxed": -1.07}, {"member": "cell 5, site 166 (GaZn3)", "r²SCAN": -0.41, "HSE06": -0.59, "DD-PBE0": -1.04, "HISS": -0.89, "HSE06, relaxed": -0.62}, {"member": "cell 5, site 99 (In2Ga)", "r²SCAN": -0.94, "HSE06": -1.1, "DD-PBE0": -1.59, "HISS": -1.54, "HSE06, relaxed": -1.12}, {"member": "cell 6, site 106 (In2Ga)", "r²SCAN": -0.7, "HSE06": -1.02, "DD-PBE0": -1.53, "HISS": -1.59, "HSE06, relaxed": -1.04}, {"member": "cell 6, site 156 (In3Zn)", "r²SCAN": 0.08, "HSE06": -0.1, "DD-PBE0": -0.58, "HISS": -0.49, "HSE06, relaxed": -0.14}, {"member": "cell 6, site 164 (InGaZn2)", "r²SCAN": -1.12, "HSE06": -1.3, "DD-PBE0": -1.79, "HISS": -1.74, "HSE06, relaxed": -1.32}, {"member": "cell 7, site 136 (InGaZn)", "HSE06": -0.57, "DD-PBE0": -1.08, "HISS": -1.1, "HSE06, relaxed": -0.6}, {"member": "cell 7, site 147 (GaZn2)", "r²SCAN": -0.49, "HSE06": -0.66, "DD-PBE0": -1.12, "HISS": -0.99, "HSE06, relaxed": -0.72}, {"member": "cell 7, site 152 (InGaZn2)", "r²SCAN": -0.02, "HSE06": -0.11, "DD-PBE0": -0.57, "HISS": -0.36, "HSE06, relaxed": -0.14}, {"member": "cell 8, site 127 (In4)", "r²SCAN": -0.92, "HSE06": -1.14, "DD-PBE0": -1.65, "HISS": -1.61, "HSE06, relaxed": -1.15}, {"member": "cell 8, site 85 (In2Zn)", "r²SCAN": -0.88, "HSE06": -1.07, "DD-PBE0": -1.57, "HISS": -1.54, "HSE06, relaxed": -1.09}, {"member": "cell 8, site 88 (InGa2)", "r²SCAN": -0.44, "HSE06": -0.67, "DD-PBE0": -1.14, "HISS": -1.09, "HSE06, relaxed": -0.7}]}, {"quantity": "the barrier of the lowest hop found at charge +1 (H moves among the metals), in eV", "methods_and_checks": ["Plane-wave PAW DFT, in periodic amorphous cells of about 72 metal atoms that a learned potential quenched and r²SCAN relaxed. r²SCAN found the structures, and the hybrids are single points there. DD-PBE0 has 1/ε∞ of exact exchange, and HISS is a double range-separated hybrid. \"HSE06, relaxed\" is no single point, but has each structure converged again in HSE06. At each charge DFT relaxed starting structures about the site, and for a full shell that stayed there a learned potential proposed more. The lowest form at the site was taken, which needn't be the lowest in the cell. Where hops were searched, it then settled, step by step, into any lower minimum that it reaches with its electrons kept, either over less than 0.2 eV or, if that minimum is no hop away, by a way no higher than its lowest hop. Values are for the settled form unless they say otherwise. Only forms with the H on metal were searched, and a hydroxyl beside trapped electrons may lie lower. Further electrons count as the defect's if a metal within 4.2 Å of the H has a good share of them, so their trap may be a new bond beside it. Some starts at −1 moved metals or an O by 1 to 3 Å to make room for one, and how fast such a form arises is unknown. The learned potential followed up only the first round of those starts, and only where that gave a new or lower form. A hop moves an O or H by over 1.5 Å to another site, or changes what an H is bonded to. It keeps any trapped electrons at every minimum and saddle on its way, and in r²SCAN has a barrier back of at least 0.15 eV. Its barrier is r²SCAN's highest saddle over the start, with no zero-point energy or correction for images. Where it has several, those within 0.1 eV of that one were tested too, and some lower ones, as where its prefactor is large. Its rate adds the waiting time over any of them that lengthens the wait by a quarter or more in some method. An untested one may still be the slowest. A rate is along that one way, and counts no time in any minimum but the start. A hop's end may fall further. A single hop may be undone, so these aren't the activation energies of diffusion. A hop is a site's lowest of its sort in r²SCAN, even where the defect would sooner ionise. A site has no value where none of that sort was converged, and may have none where its search suggests a lower one, so those that have one needn't be typical. Nor has it one in a method in which the hop is shallow, with a filled level at its start or a counted saddle over the conduction edge or within 0.3 eV of it. Against the RPA at the same structures, 36 barriers of defects with H were on average 12% lower in r²SCAN, and 7 to 8% in HSE06 and DD-PBE0, while HISS's scattered by 12%. For 24 of bare vacancies, the root mean square difference was 5% in HSE06 and DD-PBE0, 10% in r²SCAN and 14% in HISS. Converged again in cells eight times as large, in r²SCAN at the lower cutoff, 61 barriers moved by 0.10 eV (root mean square; 12% of their mean), and most where the defect rearranges the film widely. Nine more had saddles whose filled level lay over r²SCAN's conduction edge or within 0.3 eV of it, and at least four of those ionised. Even with their electrons kept at the defect, the nine fell by 25% on average (17% in HSE06 at those structures), and two by over 75%. We found no measured barrier or rate that is known to be this defect's, so these values are unchecked. Models of films' anneals and transistors' drift that were built on like calculations have missed their tests against measurements."], "members": [{"member": "cell 1, site 110 (GaZn2)", "r²SCAN": 1.09, "HSE06": 1.12, "DD-PBE0": 1.15, "HISS": 1.23, "HSE06, relaxed": 1.1}, {"member": "cell 1, site 111 (InGa2)", "r²SCAN": 1.25, "HSE06": 1.3, "DD-PBE0": 1.3, "HISS": 1.39, "HSE06, relaxed": 1.26}, {"member": "cell 1, site 145 (In3Ga)", "r²SCAN": 0.44, "HSE06": 0.44, "DD-PBE0": 0.44, "HISS": 0.48, "HSE06, relaxed": 0.45}, {"member": "cell 2, site 116 (In2GaZn)", "r²SCAN": 3.1, "HSE06": 3.13, "DD-PBE0": 3.15, "HISS": 3.27, "HSE06, relaxed": 3.12}, {"member": "cell 2, site 166 (In3Ga)", "r²SCAN": 1.67, "HSE06": 1.79, "DD-PBE0": 1.85, "HISS": 2.07, "HSE06, relaxed": 1.79}, {"member": "cell 2, site 81 (In2Ga)", "r²SCAN": 1.94, "HSE06": 2.03, "DD-PBE0": 2.07, "HISS": 2.2, "HSE06, relaxed": 2.03}, {"member": "cell 3, site 116 (GaZn2)", "r²SCAN": 1.0, "HSE06": 1.04, "DD-PBE0": 1.09, "HISS": 1.19, "HSE06, relaxed": 1.04}, {"member": "cell 3, site 93 (InZn2)", "r²SCAN": 1.39, "HSE06": 1.4, "DD-PBE0": 1.44, "HISS": 1.58, "HSE06, relaxed": 1.36}, {"member": "cell 4, site 114 (InGa2Zn)", "r²SCAN": 0.28, "HSE06": 0.24, "DD-PBE0": 0.23, "HISS": 0.22, "HSE06, relaxed": 0.24}, {"member": "cell 4, site 130 (In2GaZn)", "r²SCAN": 1.85, "HSE06": 1.94, "DD-PBE0": 1.98, "HISS": 2.09, "HSE06, relaxed": 1.97}, {"member": "cell 4, site 86 (InGaZn)", "r²SCAN": 2.55, "HSE06": 2.7, "DD-PBE0": 2.81, "HISS": 3.12, "HSE06, relaxed": 2.7}, {"member": "cell 5, site 166 (GaZn3)", "r²SCAN": 0.66, "HSE06": 0.65, "DD-PBE0": 0.66, "HISS": 0.68, "HSE06, relaxed": 0.64}, {"member": "cell 5, site 99 (In2Ga)", "r²SCAN": 2.22, "HSE06": 2.35, "DD-PBE0": 2.41, "HISS": 2.59, "HSE06, relaxed": 2.34}, {"member": "cell 6, site 164 (InGaZn2)", "r²SCAN": 1.56, "HSE06": 1.6, "DD-PBE0": 1.63, "HISS": 1.76, "HSE06, relaxed": 1.59}, {"member": "cell 7, site 136 (InGaZn)", "r²SCAN": 0.66, "HSE06": 0.72, "DD-PBE0": 0.77, "HISS": 0.89, "HSE06, relaxed": 0.71}, {"member": "cell 7, site 152 (InGaZn2)", "note": "Its own metals are Ga3Zn.", "r²SCAN": 0.62, "HSE06": 0.76, "DD-PBE0": 0.77, "HISS": 0.87}, {"member": "cell 8, site 127 (In4)", "r²SCAN": 2.95, "HSE06": 3.08, "DD-PBE0": 3.18, "HISS": 3.44}], "agreement": {"margin": 0.05, "all methods": {"on_each_member's_sign": {"agree": 17, "disagree": 0}, "on_each_pair's_order": {"agree": 130, "disagree": 1, "too_close_to_tell": 5}}, "HSE06 against r²SCAN": {"on_each_member's_sign": {"agree": 17, "disagree": 0}, "on_each_pair's_order": {"agree": 132, "disagree": 0, "too_close_to_tell": 4}, "mean_difference": 0.0624, "mean_absolute_difference_as_percent_of_the_mean_size": 4.6, "mean_absolute_difference_in_changes_between_members_as_percent_of_their_mean_size": 6.7}, "DD-PBE0 against r²SCAN": {"on_each_member's_sign": {"agree": 17, "disagree": 0}, "on_each_pair's_order": {"agree": 132, "disagree": 0, "too_close_to_tell": 4}, "mean_difference": 0.1, "mean_absolute_difference_as_percent_of_the_mean_size": 7.1, "mean_absolute_difference_in_changes_between_members_as_percent_of_their_mean_size": 9.8}, "HISS against r²SCAN": {"on_each_member's_sign": {"agree": 17, "disagree": 0}, "on_each_pair's_order": {"agree": 130, "disagree": 1, "too_close_to_tell": 5}, "mean_difference": 0.226, "mean_absolute_difference_as_percent_of_the_mean_size": 15.7, "mean_absolute_difference_in_changes_between_members_as_percent_of_their_mean_size": 18.2}, "HSE06, relaxed against r²SCAN": {"on_each_member's_sign": {"agree": 15, "disagree": 0}, "on_each_pair's_order": {"agree": 104, "disagree": 0, "too_close_to_tell": 1}, "mean_difference": 0.0453, "mean_absolute_difference_as_percent_of_the_mean_size": 4.0, "mean_absolute_difference_in_changes_between_members_as_percent_of_their_mean_size": 7.5}}}, {"quantity": "the barrier of the lowest hop found at charge +1 (from H on metal to a hydroxyl), in eV", "methods_and_checks": ["Plane-wave PAW DFT, in periodic amorphous cells of about 72 metal atoms that a learned potential quenched and r²SCAN relaxed. r²SCAN found the structures, and the hybrids are single points there. DD-PBE0 has 1/ε∞ of exact exchange, and HISS is a double range-separated hybrid. \"HSE06, relaxed\" is no single point, but has each structure converged again in HSE06. At each charge DFT relaxed starting structures about the site, and for a full shell that stayed there a learned potential proposed more. The lowest form at the site was taken, which needn't be the lowest in the cell. Where hops were searched, it then settled, step by step, into any lower minimum that it reaches with its electrons kept, either over less than 0.2 eV or, if that minimum is no hop away, by a way no higher than its lowest hop. Values are for the settled form unless they say otherwise. Only forms with the H on metal were searched, and a hydroxyl beside trapped electrons may lie lower. Further electrons count as the defect's if a metal within 4.2 Å of the H has a good share of them, so their trap may be a new bond beside it. Some starts at −1 moved metals or an O by 1 to 3 Å to make room for one, and how fast such a form arises is unknown. The learned potential followed up only the first round of those starts, and only where that gave a new or lower form. A hop moves an O or H by over 1.5 Å to another site, or changes what an H is bonded to. It keeps any trapped electrons at every minimum and saddle on its way, and in r²SCAN has a barrier back of at least 0.15 eV. Its barrier is r²SCAN's highest saddle over the start, with no zero-point energy or correction for images. Where it has several, those within 0.1 eV of that one were tested too, and some lower ones, as where its prefactor is large. Its rate adds the waiting time over any of them that lengthens the wait by a quarter or more in some method. An untested one may still be the slowest. A rate is along that one way, and counts no time in any minimum but the start. A hop's end may fall further. A single hop may be undone, so these aren't the activation energies of diffusion. A hop is a site's lowest of its sort in r²SCAN, even where the defect would sooner ionise. A site has no value where none of that sort was converged, and may have none where its search suggests a lower one, so those that have one needn't be typical. Nor has it one in a method in which the hop is shallow, with a filled level at its start or a counted saddle over the conduction edge or within 0.3 eV of it. Against the RPA at the same structures, 36 barriers of defects with H were on average 12% lower in r²SCAN, and 7 to 8% in HSE06 and DD-PBE0, while HISS's scattered by 12%. For 24 of bare vacancies, the root mean square difference was 5% in HSE06 and DD-PBE0, 10% in r²SCAN and 14% in HISS. Converged again in cells eight times as large, in r²SCAN at the lower cutoff, 61 barriers moved by 0.10 eV (root mean square; 12% of their mean), and most where the defect rearranges the film widely. Nine more had saddles whose filled level lay over r²SCAN's conduction edge or within 0.3 eV of it, and at least four of those ionised. Even with their electrons kept at the defect, the nine fell by 25% on average (17% in HSE06 at those structures), and two by over 75%. We found no measured barrier or rate that is known to be this defect's, so these values are unchecked. Models of films' anneals and transistors' drift that were built on like calculations have missed their tests against measurements."], "members": [{"member": "cell 1, site 110 (GaZn2)", "r²SCAN": 1.23, "HSE06": 1.28, "DD-PBE0": 1.35, "HISS": 1.54, "HSE06, relaxed": 1.26}, {"member": "cell 1, site 111 (InGa2)", "r²SCAN": 1.37, "HSE06": 1.46, "DD-PBE0": 1.55, "HISS": 1.78, "HSE06, relaxed": 1.47}, {"member": "cell 1, site 145 (In3Ga)", "r²SCAN": 0.94, "HSE06": 0.91, "DD-PBE0": 0.92, "HISS": 0.96, "HSE06, relaxed": 0.92}, {"member": "cell 2, site 116 (In2GaZn)", "r²SCAN": 1.1, "HSE06": 1.23, "DD-PBE0": 1.31, "HISS": 1.52, "HSE06, relaxed": 1.23}, {"member": "cell 2, site 166 (In3Ga)", "r²SCAN": 1.09, "HSE06": 1.08, "DD-PBE0": 1.13, "HISS": 1.29, "HSE06, relaxed": 1.08}, {"member": "cell 2, site 81 (In2Ga)", "r²SCAN": 0.88, "HSE06": 0.93, "DD-PBE0": 0.98, "HISS": 1.1, "HSE06, relaxed": 0.93}, {"member": "cell 3, site 116 (GaZn2)", "r²SCAN": 1.27, "HSE06": 1.36, "DD-PBE0": 1.44, "HISS": 1.66, "HSE06, relaxed": 1.36}, {"member": "cell 3, site 84 (In3Ga)", "r²SCAN": 0.96, "HSE06": 1.09, "DD-PBE0": 1.15, "HISS": 1.29, "HSE06, relaxed": 1.1}, {"member": "cell 3, site 93 (InZn2)", "r²SCAN": 1.05, "HSE06": 1.1, "DD-PBE0": 1.17, "HISS": 1.3, "HSE06, relaxed": 1.11}, {"member": "cell 4, site 114 (InGa2Zn)", "r²SCAN": 1.22, "HSE06": 1.38, "DD-PBE0": 1.46, "HISS": 1.68, "HSE06, relaxed": 1.38}, {"member": "cell 4, site 130 (In2GaZn)", "r²SCAN": 1.18, "HSE06": 1.25, "DD-PBE0": 1.33, "HISS": 1.51, "HSE06, relaxed": 1.28}, {"member": "cell 4, site 86 (InGaZn)", "r²SCAN": 1.37, "HSE06": 1.44, "DD-PBE0": 1.51, "HISS": 1.73, "HSE06, relaxed": 1.44}, {"member": "cell 5, site 166 (GaZn3)", "r²SCAN": 1.19, "HSE06": 1.3, "DD-PBE0": 1.4, "HISS": 1.63, "HSE06, relaxed": 1.29}, {"member": "cell 5, site 99 (In2Ga)", "r²SCAN": 1.25, "HSE06": 1.33, "DD-PBE0": 1.39, "HISS": 1.56, "HSE06, relaxed": 1.33}, {"member": "cell 6, site 106 (In2Ga)", "r²SCAN": 1.14, "HSE06": 1.21, "DD-PBE0": 1.29, "HISS": 1.49, "HSE06, relaxed": 1.21}, {"member": "cell 6, site 164 (InGaZn2)", "r²SCAN": 1.36, "HSE06": 1.43, "DD-PBE0": 1.49, "HISS": 1.64, "HSE06, relaxed": 1.43}, {"member": "cell 7, site 136 (InGaZn)", "r²SCAN": 0.65, "HSE06": 0.75, "DD-PBE0": 0.84, "HISS": 1.09, "HSE06, relaxed": 0.74}, {"member": "cell 7, site 147 (GaZn2)", "r²SCAN": 1.15, "HSE06": 1.26, "DD-PBE0": 1.35, "HISS": 1.6, "HSE06, relaxed": 1.26}, {"member": "cell 7, site 152 (InGaZn2)", "note": "Its own metals are Ga3Zn.", "r²SCAN": 0.42, "HSE06": 0.49, "DD-PBE0": 0.56, "HISS": 0.74}, {"member": "cell 8, site 127 (In4)", "r²SCAN": 0.87, "HSE06": 0.92, "DD-PBE0": 0.97, "HISS": 1.09, "HSE06, relaxed": 0.92}, {"member": "cell 8, site 85 (In2Zn)", "r²SCAN": 1.13, "HSE06": 1.02, "DD-PBE0": 1.04, "HISS": 1.05, "HSE06, relaxed": 1.02}, {"member": "cell 8, site 88 (InGa2)", "r²SCAN": 1.03, "HSE06": 1.27, "DD-PBE0": 1.39, "HISS": 1.79, "HSE06, relaxed": 1.28}], "agreement": {"margin": 0.05, "all methods": {"on_each_member's_sign": {"agree": 22, "disagree": 0}, "on_each_pair's_order": {"agree": 158, "disagree": 20, "too_close_to_tell": 53}}, "HSE06 against r²SCAN": {"on_each_member's_sign": {"agree": 22, "disagree": 0}, "on_each_pair's_order": {"agree": 179, "disagree": 5, "too_close_to_tell": 47}, "mean_difference": 0.0745, "mean_absolute_difference_as_percent_of_the_mean_size": 8.1, "mean_absolute_difference_in_changes_between_members_as_percent_of_their_mean_size": 28.7}, "DD-PBE0 against r²SCAN": {"on_each_member's_sign": {"agree": 22, "disagree": 0}, "on_each_pair's_order": {"agree": 173, "disagree": 8, "too_close_to_tell": 50}, "mean_difference": 0.144, "mean_absolute_difference_as_percent_of_the_mean_size": 14.2, "mean_absolute_difference_in_changes_between_members_as_percent_of_their_mean_size": 38.2}, "HISS against r²SCAN": {"on_each_member's_sign": {"agree": 22, "disagree": 0}, "on_each_pair's_order": {"agree": 158, "disagree": 20, "too_close_to_tell": 53}, "mean_difference": 0.327, "mean_absolute_difference_as_percent_of_the_mean_size": 30.8, "mean_absolute_difference_in_changes_between_members_as_percent_of_their_mean_size": 69.4}, "HSE06, relaxed against r²SCAN": {"on_each_member's_sign": {"agree": 21, "disagree": 0}, "on_each_pair's_order": {"agree": 155, "disagree": 5, "too_close_to_tell": 50}, "mean_difference": 0.0767, "mean_absolute_difference_as_percent_of_the_mean_size": 8.1, "mean_absolute_difference_in_changes_between_members_as_percent_of_their_mean_size": 37.0}}}]}